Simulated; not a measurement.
{"formula": "K4SnTe2Se2", "space_group": "Pnma", "property": "orbital make-up of the electronic states", "method": {"name": "r²SCAN+rVV10, with Löwdin's projections of the states", "program": "our DFT code", "known_error": "In our tests on 61 crystals, our DFT code and VASP agreed within 0.05 eV on a centre and 1 point on a share nine times in ten, but another choice of orbitals often changes a share by 10 to 60% of itself, and typically moves a centre by 0.1 eV, or by 0.3 for an early metal's d and 0.7 for a metal's p."}, "notes": ["Our DFT code projects the states on free atoms' orbitals, made orthogonal by Löwdin's method, and our own script averages over energy, so counts and shares are approximate.", "A shell's centre is the mean energy of the middle 80% of its filled states, over all its element's atoms, and its marks are the means around their 10% and 90% points. Its count includes its share of the bonds, so a formally empty shell has one too.", "Energies are from the valence-band top, and states are counted down to −17 eV. A shell may have gaps between its marks, so its centre is a mean and needn't be a level. Weight in a distant band can pull a mark far out, and the centre too.", "The shares of the highest filled and the lowest empty state are means over any states that are degenerate with them. Those within 0.3 eV can differ, since a flatter band nearby can outweigh that state.", "The rest of the states lies in shells that aren't named, such as most elements' outer s, or in no orbital, as between the atoms. Most metals' empty p shells aren't projected on, so their neighbours' counts and shares take in part of that weight.", "These states are calculated without spin–orbit coupling, which would split Se 4p, Sn 5p and Te 5p.", "The remaining notes are on the crystal's structure and ground state.", "The gap in r²SCAN+rVV10 is typically 20 to 30% too narrow, by our tests.", "With spin–orbit coupling a gap in r²SCAN+rVV10 is usually too narrow, so it needn't be nearer the real one than the gap without."], "caution": "The crystal's structure or ground state is in some doubt; see the notes after the results.", "values": {"filled_shells": {"K 3p": {"electrons_per_atom": 6.0, "centre_eV": -13.39, "lower_mark_eV": -13.5, "upper_mark_eV": -13.3}, "Sn 5s": {"electrons_per_atom": 1.3, "centre_eV": -7.39, "lower_mark_eV": -12.0, "upper_mark_eV": -5.9}, "Sn 5p": {"electrons_per_atom": 2.3, "centre_eV": null, "lower_mark_eV": null, "upper_mark_eV": -2.2}, "Te 5s": {"electrons_per_atom": 1.8, "centre_eV": -9.75, "lower_mark_eV": -10.0, "upper_mark_eV": -7.4}, "Te 5p": {"electrons_per_atom": 4.9, "centre_eV": -0.93, "lower_mark_eV": -2.8, "upper_mark_eV": -0.2}, "Se 4p": {"electrons_per_atom": 4.9, "centre_eV": -1.19, "lower_mark_eV": -3.3, "upper_mark_eV": -0.3}}, "shares_within_0.3_eV_of_the_valence_band_top_percent": {"Te 5p": 54, "Se 4p": 43, "the rest": 3}, "shares_within_0.3_eV_of_the_conduction_band_bottom_percent": {"Te 5p": 33, "Sn 5s": 27, "Se 4p": 18, "Te 5s": 3, "Sn 5p": 2, "the rest": 18}, "shares_of_the_highest_filled_state_percent": {"Se 4p": 52, "Te 5p": 45, "the rest": 3}, "shares_of_the_lowest_empty_state_percent": {"Te 5p": 25, "Sn 5s": 18, "Se 4p": 14, "Te 5s": 7, "the rest": 36}}, "structure": {"cell": {"a": 14.754, "b": 10.618, "c": 8.433}, "sites": [["K", "4a", 0, 0, 0], ["K", "4c", 0.0671, 0.25, 0.4777], ["K", "8d", 0.2283, 0.5349, 0.6446], ["Sn", "4c", 0.3389, 0.25, 0.7643], ["Te", "4c", 0.1618, 0.25, 0.877], ["Te", "4c", 0.3325, 0.25, 0.4356], ["Se", "8d", 0.0822, 0.5536, 0.3564]], "relaxed_in": "r²SCAN+rVV10", "starting_structure": "a calculated one from the Materials Project"}, "ground_state": {"method": "r²SCAN+rVV10", "program": "our DFT code", "energy_above_hull_meV_per_atom": 0, "magnetic_order": "none"}, "notes_on_the_results": {"notes": ["Part of Sn 5p lies far down, among the s bands, which pull its lower mark down to −11.0 eV, and can pull its centre too, which comes out at −4.05 eV, so neither is given as a value.", "The highest energy at which K 3p holds most of the states is −13.25 eV, and the next band begins 1.05 eV above that.", "The remaining notes are on the crystal's structure and ground state.", "The ground state's band edges weren't searched for again with spin–orbit coupling, so its gap with that may be too wide."]}, "run_times": {"this_property": ["Our DFT code, r²SCAN+rVV10 single point with density of states (36 atoms, 3×3×3 k-mesh, 168-point k-mesh for the density of states): 5.3 min on 16 vCPUs (AMD EPYC)."]}}